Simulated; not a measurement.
{"step": "Mo(CH2CHCH2)Cp(CO)2* → MoCp(CO)2* + CH2CHCH2*", "covered_by": "H*, 8 in the cell, or 4.6 a nm²", "abbreviations": {"Cp": "cyclopentadienyl, C5H5"}, "face": "Mo(110)", "about": "Part of a network of reactions for the thermal atomic layer deposition of Mo on itself. The slab was cut from the crystal at rev-vdW-DF2's lattice (a = 3.149 Å), and is 6.7 Å thick, with its lowest 50% of atoms held. In rev-vdW-DF2's tests of this slab with Cl, CO and an adatom, a finer k-mesh than the energies' moved an energy of adsorption by up to 0.03 eV (1.5%), a wider cell (where the site was the same) by 0.02 eV (0.8%), and more held layers by 0.02 eV (0.9%), where the percentages are of those energies' mean size. ", "method": "Plane-wave PAW DFT in our DFT code. rev-vdW-DF2 made the structures and vibrations, from starts that learned potentials proposed, and r²SCAN+rVV10, optB88-vdW and RPBE are single points on those structures. optB88-vdW is close kin to rev-vdW-DF2, so their agreement shows little. RPBE has no dispersion, so it binds large fragments too weakly, to the slab and to each other. A star marks what is adsorbed. Energies are electronic, with no zero-point energy unless they say so. PET-MAD ran with D3 dispersion. The slab is Mo100, with its lowest 50 atoms held, in a cell of 1.75 nm² by 25 Å, with a dipole correction. Its k-mesh is 2×2 shifted for structures and 3×3 for energies, which are extrapolated from a Gaussian smearing of 0.2 eV. Each energy had a search for lower electronic states. rev-vdW-DF2's also tested for a magnet, and the other methods have spin only where it found one. In a bond or a structure the slab's atoms are marked (s) and the layer's (l), and z is from the slab's highest atom under the layer alone. Atoms count as bonded within 1.22 times the sum of their covalent radii plus 0.1 Å, and hollows of different stacking aren't told apart. Wavenumbers are with the slab held still, so by the reduced mass the stretch of a bond to one of its atoms is too low, by up to about half where that atom is much the lighter. The layer is held still too, so the stretch of a heavy atom's bond to one of its light atoms can be several times too low. The layer's copies are spectators, and whatever the equation names is added to them. Every structure has that same count, which stay whole on the slab but are arranged anew, and its energy is taken against the layer alone, as its own search arranged it, which needn't be the lowest way. What is added can squeeze the spectators into the rest of a small cell, which can cost more than on a wide face at this coverage. Only a metal atom that is added, bare or in a complex, may bond to spectators, and not if one of its ligands is their like. Any other bond to one counts as another species, and so as another step. Whether such a layer would form, or last at a process's temperature, isn't tested here. Each reactant and product is at its lowest found, in a cell of its own with the whole layer. But Mo(CH2CHCH2)Cp(CO)2* was sought by landing the free molecule, so a lower form may lie behind a barrier. A path may pass through such a form, and the values still count from the given one.", "the_layer_alone_in_rev-vdW-DF2": {"copies_by_their_bonds": {"H to 3 Mo": 8}}, "search": "The learned potential PET-MAD began 32 scans, tried tops in 96 further arrangements of the spectators, and refined the lowest. DFT tried 3 of its lowest paths, and a lower one may exist. Moves between sites, of the spectators too, are taken to be faster than the step.", "known_errors": ["Against 15 barriers of small molecules on Ru, Rh, Ir and NiAl, derived from measurements (three are those of functionals that match molecular beams, one of them RPBE), the mean absolute error was 0.41 eV (46% of the mean size) in rev-vdW-DF2, 0.50 (55%) in r²SCAN+rVV10, 0.35 (39%) in optB88-vdW and 0.16 (18%) in RPBE. On average rev-vdW-DF2 put the 7 from the gas 0.56 eV (77%) too low, the 5 splittings on the surface 0.29 eV (31%) too low and the 3 recombinations 0.28 eV (22%) too high. In rev-vdW-DF2, 29 differences between them of over 0.2 eV (0.87 on average) were 58% off, and 86% had the right sign. So rev-vdW-DF2 missed our pass mark (0.2 eV and 25%, with differences under 50% off and 85% right in sign). RPBE met it. Trends between faces are barely tested. No measured case had a halogen, a precursor or a large ligand, or was on Mo or a silicide.", "In all 26 whole reactions that were checked against tabulated enthalpies (of metal halides, carbonyls and RuO₄), all four methods put the way from the gaseous precursor to the film too far uphill, by a mean 1.6 to 1.9 eV a molecule (47% to 57% of the mean size). Their spread doesn't show this error, and how it's shared among the steps is unknown.", "That check is of clean faces. Among spectators only two values were checked, water's binding among O on Ru and CO's barrier to burning among O on Rh (with 0.44 of a layer, against the measured 0.5), and the mean absolute error was 0.18 eV (20% of the mean size) in rev-vdW-DF2, 0.33 (37%) in r²SCAN+rVV10, 0.18 (21%) in optB88-vdW and 0.27 (30%) in RPBE. These are too few for a pass.", "A lower arrangement may exist. A fragment that is no step's reactant has seldom had such a start.", "Of 161 random states and tops on covered faces, a search twice as long from another seed found one lower by over 0.1 eV for 29 (18%), by 1.12 eV at most, and only a higher one for 25. It found one for 1 of the 2 that had none.", "In 14 random cases with no spin in the narrower cells, VASP's r²SCAN+rVV10 gave the saddles' heights over their two ends within 0.008 eV of this program's on average (1.0% of their mean size), and 0.04 eV at worst."], "outcome": "On the lowest proposed path DFT couldn't converge this step's saddle, so the barrier is only an estimate, which may be too high or too low. The top is no stationary point: DFT relaxed it with its reacting coordinates held where PET-MAD's path was highest, and with springs on any other bond within the adsorbate that was about to part. ", "entrance": "PET-MAD pressed the molecule through the layer onto the slab and lifted it off in several ways, and DFT relaxed only the highest point of the lowest one or two, with the height of its centre held and springs that keep its bonds from stretching far, which can raise it. A point whose layer then moved by over 0.8 Å is passed over, so the easiest way in may be lower. It lay 3.1 Å from the slab, and at -0.46 eV against the free molecule in rev-vdW-DF2. So no clear barrier over the gas was seen, but the potential may hide one further in.", "in_rev-vdW-DF2": {"apart": {"Mo(CH2CHCH2)Cp(CO)2*": "Mo to 4 Mo; C to 3 Mo (×3); H to 1 Mo; C to 1 Mo; C to 2 Mo; O to 2 Mo (×2)"}, "at_the_top": {"bonds_to_the_slab_Å": {"Mo1–Mo(s)": [2.59, 2.92, 3.14, 3.16], "C2–Mo(s)": [2.3, 2.33], "H3–Mo(s)": [2.09], "C5–Mo(s)": [2.34], "C7–Mo(s)": [2.33, 2.4], "H8–Mo(s)": [2.1], "C20–Mo(s)": [2.13, 2.25, 2.33], "O21–Mo(s)": [2.12, 2.49], "C22–Mo(s)": [2.12, 2.26, 2.34], "O23–Mo(s)": [2.11, 2.44]}, "own_bonds_Å": {"C2–H3": 1.15, "C2–C5": 1.47, "C5–C7": 1.44, "C7–H8": 1.15, "Mo1–C10": 2.39, "Mo1–C12": 2.36, "C10–C12": 1.43, "Mo1–C14": 2.35, "C12–C14": 1.42, "Mo1–C16": 2.38, "C14–C16": 1.43, "Mo1–C18": 2.42, "C10–C18": 1.43, "C16–C18": 1.42, "Mo1–C20": 2.07, "C20–O21": 1.36, "Mo1–C22": 2.07, "C22–O23": 1.37}, "bader_charge_e": -2.65, "bader_charges_e": {"Mo1": 1.08, "C2": -0.41, "C5": -0.17, "C7": -0.34, "C10": -0.14, "C12": -0.1, "C14": -0.11, "C16": -0.12, "C18": -0.13, "C20": -0.25, "O21": -1.06, "C22": -0.27, "O23": -1.06}, "work_function_eV": {"the_layer_alone": 4.85, "with_it": 4.14}, "wavenumbers_cm-1": "51i 59 74 101 122 151 162 186 192 216 236 277 286 316 325 329 332 347 358 369 420 426 428 486 521 560 580 581 589 692 717 794 817 821 824 831 894 915 928 960 995 1003 1005 1033 1047 1055 1059 1063 1114 1121 1140 1251 1295 1332 1349 1351 1355 1415 1423 2423 2433 2853 3050 3129 3136 3145 3151 3152 3157", "to_the_nearest_spectators_Å": ["O21–H(l) 2.76", "O21–H(l) 3.30", "O23–H(l) 3.35"]}}, "notes": ["The clean face's top is no saddle."], "doubts": ["Some of these results are doubtful; see the notes after them."], "notes_on_the_results": {"doubts": ["Mo(CH2CHCH2)Cp(CO)2* is 0.22 eV higher in rev-vdW-DF2 in the lowest pose found with no bond past the usual limit.", "In rev-vdW-DF2 2 of 4 starts of Mo(CH2CHCH2)Cp(CO)2* didn't stay as they were. The lowest of those became MoCp(CO)2* + CH2CHCH2*, 0.06 eV above the given state, which may be short-lived.", "On PET-MAD 19 of 112 starts of Mo(CH2CHCH2)Cp(CO)2* on the clean face broke up, so it may split as it lands. Its state is only the lowest that stayed whole."]}, "run_times": ["a search for a fragment's layers with the learned potential PET-MAD (142 atoms): 2,122 s on 16 vCPUs (AMD EPYC).", "anneals by molecular dynamics, and relaxations with a learned potential, and not DFT (108 atoms): 107 s on one shared H100.", "relaxations with a learned potential, and not DFT (108 atoms): 2 s on one shared H100.", "rev-vdW-DF2 relaxation of a slab in our DFT code, 4 runs (108 atoms): 71 to 119 s each on 16 vCPUs (AMD EPYC).", "rev-vdW-DF2 single point on a slab in our DFT code, with a search for lower electronic states, 3 runs (108 to 131 atoms): 48 to 1,840 s each on 16 vCPUs (AMD EPYC, Intel Xeon).", "a search for a fragment's poses with the learned potential PET-MAD (123 atoms): 1,533 s on 16 vCPUs (AMD EPYC).", "a search for a step's saddles with the learned potential PET-MAD, 2 runs (123 to 131 atoms): 2,060 to 2,635 s each on 16 vCPUs (AMD EPYC).", "a search for a fragment's poses among spectators with the learned potential PET-MAD (131 atoms): 1,037 s on 16 vCPUs (Intel Xeon).", "rev-vdW-DF2 search for a saddle and its ends in our DFT code, with the learned potential PET-MAD choosing the steps (131 atoms): 6,834 s on 16 vCPUs (Intel Xeon).", "a run of our DFT code that needed more memory (108 atoms): 444 s on 16 vCPUs (AMD EPYC).", "rev-vdW-DF2 single point on a slab in our DFT code, with a search for lower electronic states (108 atoms): 205 s on 32 vCPUs (AMD EPYC).", "r²SCAN+rVV10 single point on a slab in our DFT code, with a search for lower electronic states, 2 runs (108 to 131 atoms): 216 to 455 s each on 16 vCPUs (AMD EPYC).", "optB88-vdW single point on a slab in our DFT code, with a search for lower electronic states, 2 runs (108 to 131 atoms): 85 to 165 s each on 16 vCPUs (AMD EPYC).", "RPBE single point on a slab in our DFT code, with a search for lower electronic states, 2 runs (108 to 131 atoms): 67 to 109 s each on 16 vCPUs (AMD EPYC).", "rev-vdW-DF2 force constants of an adsorbate by finite differences in our DFT code, 4 runs (131 atoms): 1,439 to 2,390 s each on 16 vCPUs (AMD EPYC, Intel Xeon)."]}